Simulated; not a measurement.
{"formula": "Rb3NpF7", "space_group": "Cm", "property": "relaxed structure and formation energy", "method": {"name": "r²SCAN", "program": "dft", "known_error": "On compounds of Pa to Cm in our tests, with or without rVV10, it missed over 50 measured formation enthalpies by 0.07 to 0.08 eV per atom and 147 volumes by 2.2% on average."}, "notes": ["A learned potential took the relaxation's first steps, and DFT finished it. No distortion of lower symmetry was looked for, except any that an order of spins or orbitals brings, so the crystal may be unstable against one.", "The values with spin–orbit coupling rest on a further run, with no atom moved and the spins started along c. All the others leave it out. With Pa to Cm we haven't tested the coupling's effect on the formation energy against measurement, and it can differ much between functionals and between programs.", "The hull is built from a list of measured and predicted phases of these elements, in the same method. Most of those were relaxed by a learned potential and then loosely by DFT, which in a few left the potential's cell as it was.", "In our tests the cohesive energies of Th to Cm missed by up to 1 eV per atom.", "A label such as Rb1 counts that element's sites, in the structure's order.", "The formation energy is relative to bcc Rb, α-Np and F₂ molecules.", "Our list of phases has no other structure of this formula, so none was compared.", "A partly filled 5f shell has several states in r²SCAN, and a calculation can end in one that is up to 0.1 eV per atom above the lowest, with another gap and another ranking of the magnetic orders.", "The moments on neptunium are the spins alone, without the orbital moment, which opposes the spin and is usually as large or larger. The real moments on neptunium, and their order, may be quite different, or they may vanish.", "Neptunium has no stable isotope, so this crystal is radioactive.", "Its gap is called direct or indirect in the zone of the magnetic cell, which is twice as large as the crystal's primitive cell and folds its bands. r²SCAN puts the filled 5f levels of neptunium too high and the empty ones too low, so the real gap may be much wider than r²SCAN's, as it was by 1.5 to 2 eV in our tests of three dioxides.", "With spin–orbit coupling a gap in r²SCAN is usually too narrow, so it needn't be nearer the real one than the gap without.", "r²SCAN can choose the wrong magnetic order, or give one to a crystal that really has none."], "caution": "Some of these results are doubtful; see the notes after them.", "structure": {"cell": {"a": 9.061, "b": 8.584, "c": 7.347, "beta": 124.54}, "sites": [["Rb", "2a", 0, 0, 0], ["Rb", "4b", 0.0026, 0.2639, 0.5179], ["Np", "2a", 0.459, 0, 0.9854], ["F", "2a", 0.1505, 0, 0.7643], ["F", "2a", 0.3637, 0, 0.2075], ["F", "2a", 0.6374, 0, 0.8686], ["F", "4b", 0.1318, 0.3196, 0.2297], ["F", "4b", 0.3687, 0.2138, 0.7758]], "relaxed_in": "r²SCAN", "before_relaxation": {"source": "a calculated one from the Alexandria database", "space_group": "Cm", "cell": {"a": 9.16, "b": 8.746, "c": 7.419, "beta": 124.69}, "sites": [["Rb", "2a", 0, 0, 0], ["Rb", "4b", 0.0029, 0.2632, 0.5223], ["Np", "2a", 0.4605, 0, 0.9903], ["F", "2a", 0.1515, 0, 0.7661], ["F", "2a", 0.3647, 0, 0.2107], ["F", "2a", 0.638, 0, 0.8744], ["F", "4b", 0.1336, 0.3228, 0.2345], ["F", "4b", 0.37, 0.2117, 0.782]]}}, "values": {"formation_energy_eV_per_atom": -3.499, "energy_above_hull_meV_per_atom": 0, "cohesive_energy_eV_per_atom": 4.66, "band_gap_eV": 1.95, "gap_is_direct": true, "least_direct_gap_eV": 1.95, "density_g_per_cm3": 4.42, "volume_Å3_per_atom": 21.4, "magnetic_order": "antiferromagnetic", "kind_of_order_is_decided_in_this_method": false, "net_moment_μB_per_formula_unit": 0.0, "formation_energy_with_spin_orbit_eV_per_atom": -3.5, "band_gap_with_spin_orbit_eV": 1.82, "dimensions_of_bonding": 3, "is_polar": true, "nearest_neighbours_Å": {"Np–F": 2.21, "Rb–F": 2.73}, "neighbours": {"Rb1": "7 F at 2.74 to 3.08 Å", "Rb2": "7 F at 2.73 to 2.98 Å", "Np": "7 F at 2.21 to 2.30 Å", "F1, F2, F3 and F5": "1 Np at 2.22 to 2.30 Å and 3 Rb at 2.73 to 2.94 Å", "F4": "1 Np at 2.21 Å and 3 Rb (1 at 2.87, 1 at 2.98 and 1 at 3.08 Å)"}, "lowest_mixture_of_other_formulas": [{"formula": "Rb2NpF6", "space_group": "Cmcm", "share_of_atoms": 0.545, "formation_energy_eV_per_atom": -3.629, "structure_is_by_analogy": true}, {"formula": "Rb5NpF9", "space_group": "Cmc2_1", "share_of_atoms": 0.455, "formation_energy_eV_per_atom": -3.339, "structure_is_by_analogy": true}], "energy_above_that_mixture_meV_per_atom": -2}, "notes_on_the_results": {"notes": ["The relaxed crystal is itself among the listed phases, one from OQMD.", "The magnetic order is undecided, since the orders that were compared may have ended in different structures or states.", "Against the structure on which the magnetic orders were first compared, the lowest one's relaxation strains the crystal by up to 1.4% and shifts atoms by up to 0.12 Å."]}, "run_times": {"relaxation_and_ground_state": ["The learned potential PET-OMat, first guess at the structure, which DFT may not use (11 atoms): 6 s on 4 vCPUs (AMD EPYC).", "r²SCAN single point, 8 runs: from 10 s (11 atoms, 32 k-points, light settings) to 61 s (11 atoms, 36 k-points, spin-polarised) on 4 vCPUs, summing to 4.4 min.", "r²SCAN single point, 5 runs (spin-polarised): from 25 s (22 atoms, 24 k-points, light settings) to 9.7 min (22 atoms, 90 k-points) on 16 vCPUs (AMD EPYC), summing to 12 min.", "r²SCAN relaxation (11 atoms, 36 k-points, spin-polarised, 6 steps): 56 s on 16 vCPUs (AMD EPYC).", "r²SCAN relaxation (22 atoms, 90 k-points, spin-polarised, 7 steps): 9.0 min on 32 vCPUs (AMD EPYC).", "r²SCAN relaxation, with its SCF unconverged (22 atoms, 90 k-points, spin-polarised): 5.7 min on 16 vCPUs (Intel Xeon).", "r²SCAN single point with band energies, 3 runs (22 atoms, spin-polarised): from 2.6 min (18 k-points, bands at 14 k-points) to 6.8 min (90 k-points, bands at 114 k-points) on 16 vCPUs, summing to 15 min.", "r²SCAN+SOC single point with band energies, 2 runs (22 atoms, 18 k-points): 12 min (bands at 14 k-points) and 53 min (with a search for the band edges over many further k-points) on 16 vCPUs (Intel Xeon).", "Together these used 31 vCPU-hours."]}}